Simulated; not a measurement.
{"formula": "ScAmO3", "space_group": "Pnma", "property": "effective masses", "method": {"name": "r²SCAN without spin–orbit coupling or phonons, as the bare bands' conductivity masses, averaged over each edge's carriers at 300 K", "program": "The DFT code and BoltzTraP2 26.3.1"}, "notes": ["A carrier's mass is the harmonic mean over directions.", "The distance to the next band is the least at one k-point, among the states within 0.1 eV of the edge.", "A density-of-states mass is that of one band with both spins which would hold as many carriers.", "The moments are held in their order, which a real crystal may have lost at 300 K. Another order, even of nearly the same energy, can halve or double a heavy mass.", "In reality an actinide's 5f bands are much changed by spin–orbit coupling and by correlation, which are left out, so the figures for any edge that is made of them are only a rough guide.", "Coordinates of k are in the reciprocal axes of the conventional cell.", "The remaining notes are on the crystal's structure and ground state.", "Nearly all the compounds of Am from which the hull is built are copies of like elements' compounds, so a missing competing phase is likelier than usual.", "A partly filled 5f shell has several states in r²SCAN, and a calculation can end in one that is up to 0.1 eV per atom above the lowest, with another gap and another ranking of the magnetic orders. In our tests against measurement, r²SCAN bound trivalent americium too weakly, by about 0.8 eV for each Am atom, and tetravalent by 0.4. So it can make americium divalent where it really isn't.", "The ground state's moments on americium are the spins alone, without the orbital moments that spin–orbit coupling brings. In trivalent americium, the usual kind, the orbital moment cancels the spin, so americium may really have no moment.", "r²SCAN puts the filled 5f levels of americium too high and the empty ones too low, so the real gap may be much wider than r²SCAN's, as it was by 1.5 to 2 eV in our tests of three dioxides.", "r²SCAN can choose the wrong magnetic order, or give one to a crystal that really has none."], "caution": "Some of these results are doubtful; see the notes after them.", "structure": {"cell": {"a": 5.759, "b": 7.973, "c": 5.596}, "sites": [["Sc", "4a", 0, 0, 0], ["Am", "4c", 0.0471, 0.25, 0.4968], ["O", "4c", 0.4609, 0.25, 0.5996], ["O", "8d", 0.1843, 0.5473, 0.6832]], "relaxed_in": "r²SCAN", "starting_structure": "a guess, made by putting other elements into another crystal's structure, with its cell estimated from like compounds, by learned potentials and a fit to DFT's volumes"}, "values": {"electron_mass_mₑ": 7.2, "electron_masses_by_direction_mₑ": {"along b": 3.3, "along a": 14, "along c": 22}, "electron_density_of_states_mass_mₑ": 11, "effective_density_of_conduction_states_at_300_K_per_cm3": 9.1e+20, "conduction_bottom_at": "zone-boundary point k = (0.5, 0, 0.5)", "distance_to_the_next_conduction_band_of_its_spin_eV": 0.0, "distance_to_the_conduction_bottom_of_the_other_spin_eV": 2.17, "hole_mass_mₑ": 3.8, "hole_masses_by_direction_mₑ": {"along b": 3.2, "along a": 3.6, "along c": 4.9}, "hole_density_of_states_mass_mₑ": 2.2, "effective_density_of_valence_states_at_300_K_per_cm3": 8e+19, "valence_top_at": "Γ", "distance_to_the_next_valence_band_of_its_spin_eV": 0.04, "distance_to_the_valence_top_of_the_other_spin_eV": 2.15}, "ground_state": {"method": "r²SCAN", "program": "dft", "energy_above_hull_meV_per_atom": 10, "magnetic_order": "ferromagnetic"}, "notes_on_the_results": {"notes": ["Two bands of one spin meet at the conduction bottom, to within 5 meV.", "HSE06 puts the conduction bottom at Γ, so the electrons' masses may differ from these.", "The gap of these bands, 0.36 eV, is well under HSE06's, 2.87, so their edges may be other states than the real ones, or have other shapes."], "on_the_method": {"known_error": "We have no test on magnets or on bands as narrow as its electrons' and holes', whose masses depend strongly on the functional, and whose real carriers often hop as small polarons."}}, "run_times": {"this_property": ["r²SCAN single point with band energies, 6 runs (20 atoms, 150 k-points, spin-polarised): from 47 s (bands at 45 k-points) to 2.0 min (bands at 320 k-points) on 16 vCPUs, summing to 8.4 min.", "BoltzTraP2, band interpolation and Boltzmann transport (20 atoms, 16 bands, 380 irreducible k-points): 8 s on 4 vCPUs (AMD EPYC).", "Together these used 2.2 vCPU-hours."]}}